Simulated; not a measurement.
{"formula": "BiCl3", "space_group": "Pnma", "property": "refractive index and optical absorption", "method": {"name": "r²SCAN with spin–orbit coupling, by independent particles, with the shift that would give HSE06's gap without the coupling, and without excitons, local fields or phonons", "program": "dft", "known_error": "In our tests it missed 15 measured gaps of compounds of Tl, Pb or Bi by 0.4 eV on average, mostly too low, and eight refractive indices were 4% too high."}, "notes": ["Each transition is smeared by 0.1 eV, which limits how well an onset is placed.", "The remaining notes are on the crystal's structure and ground state.", "A measured crystal that otherwise matches it is reported with a distortion to a lower symmetry, which the calculated one lacks.", "A real form can lie above another if it is made at high pressure or temperature. DFT can also misrank two forms, as r²SCAN puts rutile above anatase, and hcp Co above bcc.", "Without spin–orbit coupling, the gap in r²SCAN+rVV10 of a compound of Pb, Bi or Po can be far wider than the real one, as it is in PbTe and Bi₂Te₃.", "With spin–orbit coupling a gap in r²SCAN+rVV10 is usually too narrow, so it needn't be nearer the real one than the gap without."], "caution": "The crystal's structure or ground state is in some doubt; see the notes after the results.", "values": {"refractive_index_at_long_wavelengths": 2.25, "electronic_permittivity": 5.04, "refractive_index_at_589_nm": 2.37, "refractive_index_at_589_nm_by_polarisation": {"along a": 2.37, "along b": 2.42, "along c": 2.32}, "birefringence_at_long_wavelengths": 0.081, "birefringence_at_589_nm": 0.102, "abbe_number": 13, "onset_of_direct_absorption_at_1_per_μm_eV": 3.65, "onset_above_band_gap_eV": 0.11, "onset_of_direct_absorption_at_10_per_μm_eV": 3.73, "direct_absorption_at_589_nm_per_μm": 0, "efficiency_of_an_ideal_solar_cell_0.5_μm_thick_by_direct_absorption_percent": 0.7}, "structure": {"cell": {"a": 7.525, "b": 8.826, "c": 6.256}, "sites": [["Bi", "4c", 0.07, 0.25, 0.0145], ["Cl", "4c", 0.4545, 0.25, 0.8638], ["Cl", "8d", 0.1757, 0.5619, 0.8569]], "relaxed_in": "r²SCAN+rVV10", "starting_structure": "a measured one from the Crystallography Open Database"}, "ground_state": {"method": "r²SCAN+rVV10", "program": "dft", "energy_above_hull_meV_per_atom": 10, "magnetic_order": "none"}, "notes_on_the_results": {"notes": ["Every transition is moved up by 0.61 eV, which without the coupling would make the least direct gap 4.46 eV, as in HSE06. The coupling narrows r²SCAN's least direct gap by 0.81 eV, to 3.03 eV, which the shift makes 3.65 eV. It narrows r²SCAN's band gap by 0.75 eV, and the same change turns the 4.29 eV in HSE06 into 3.54 eV.", "Up to 11 eV, the mean ε₂, smoothed by 0.1 eV, has peaks of 7.4 at 4.5 eV and 6.6 at 6.6 eV.", "Without the coupling, by the same functional and shift, absorption would reach 1 per μm at 4.46 eV, which is 0.17 eV above its band gap of 4.29 eV; the index at 589 nm would be 2.28; the Abbe number would be 18.4; a film's efficiency would be 0.0%.", "The remaining notes are on the crystal's structure and ground state.", "Its volume ends 6% smaller than in the measured structure from which it began, which is beyond the usual error.", "The crystal's relaxation began in space group Pna2_1 with 16 atoms in the primitive cell, and ended within 0.03 Å of the higher symmetry of space group Pnma.", "The crystal lies 10 meV per atom above another structure of this formula, one from our own calculations in space group Cmc2_1."]}, "run_times": {"this_property": ["r²SCAN single point, 2 runs (16 atoms): 13 s (24 k-points) and 35 s (96 k-points) on 4 vCPUs (Intel Xeon).", "r²SCAN single point with band energies, 3 runs (16 atoms, 24 k-points): from 10 s (bands at 10 k-points) to 77 s (bands at 59 k-points) on 4 vCPUs, summing to 1.8 min.", "r²SCAN single point with band energies (16 atoms, 24 k-points, bands at 44 k-points): 9 s on 16 vCPUs (AMD EPYC).", "HSE06 single point with band energies (16 atoms, 3×3×3 k-mesh, bands at 12 k-points): 27 s on 16 vCPUs (AMD EPYC).", "r²SCAN+SOC single point with band energies (16 atoms, 24 k-points, with a search for the band edges over many further k-points): 24 s on 16 vCPUs (Intel Xeon).", "r²SCAN+SOC single point with independent-particle optics (16 atoms, 54 k-points, 1,458-point k-mesh for the optics, 296 bands): 29 min on 16 vCPUs (Intel Xeon).", "r²SCAN single point with independent-particle optics (16 atoms, 54 k-points, 1,458-point k-mesh for the optics, 148 bands): 3.9 min on 16 vCPUs (Intel Xeon).", "r²SCAN single point with independent-particle optics (16 atoms, 48 k-points, 24-point k-mesh for the optics, 148 bands, k·p interpolation between the k-points): 2.0 min on 4 vCPUs (Intel Xeon).", "Together these used 9.2 vCPU-hours."]}}